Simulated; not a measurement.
{"series": "on Si(100)-(2×1), with one H on each dimer atom: MCl₃ swaps Cl for the hydrogen of Si–H", "what_changes": "the central atom M", "about": "These values are gathered from the members' own records, and the series may have further members that aren't given here. A pair of members is compared in the methods that have both. The methods disagree on it if two put it in opposite orders, each by more than any stated margin, and it's otherwise too close to tell if one is within that margin. Signs are counted likewise. A percentage is null where the mean size is within the margin. Agreement between methods doesn't show that they're right.", "quantities": [{"quantity": "the barrier from the lowest earlier minimum on the surface to the saddle, in eV", "methods_and_checks": ["Plane-wave PAW DFT on slabs in VASP 6.6.1, with no zero-point terms. A learned potential proposed the structures, r²SCAN+rVV10 converged them, and any other method is a single point on those. This sort of step hasn't been checked against measurements. Where 17 of our saddles' energies from the gas were set against experiments, mostly for small molecules on silicon and metals, r²SCAN+rVV10 was off by 0.38 eV on average (70% of their mean size), and too low in 16. On the same structures the error was 0.30 eV (55%) in rev-vdW-DF2, 0.28 eV (51%) in RPBE. These checks, and any counts of repeated searches, are from calculations in our DFT code, another code. On our DFT code's structures for 81 cases, VASP's barriers and energies differed from that code's by a mean 0.016 eV in r²SCAN+rVV10 (1.4% of their mean size), by 0.009 eV or less in HSE06-D3(BJ) and RPBE (under 1%), and by 0.031 eV in rev-vdW-DF2 (3%). In the 38 quickest of 64 cases that were repeated whole, r²SCAN+rVV10's values differed by a median 0.013 eV (1%). But three of those searches ended with another path or site, and had values up to fourfold, or 1.5 eV, apart. RPBE has no dispersion term, so can put a state that dispersion binds, as it does a large adsorbed molecule, far too high. The methods' agreement is therefore also counted without it. A value “on a cluster” is a hybrid's on the slab, corrected to the named method on a cluster that is cut from it, and so isn't independent of that hybrid's."], "members": [{"member": "Al (monomer)", "r²SCAN+rVV10": 0.87, "CCSD(T) on a cluster": 0.96, "HSE06-D3(BJ)": 0.83, "rev-vdW-DF2": 0.77, "RPBE": 0.86, "ωB97M-V on a cluster": 0.9}, {"member": "B", "r²SCAN+rVV10": 0.64, "CCSD(T) on a cluster": 0.74, "HSE06-D3(BJ)": 0.57, "rev-vdW-DF2": 0.53, "RPBE": 0.99, "ωB97M-V on a cluster": 0.68}], "agreement": {"margin": 0.03, "all methods but CCSD(T) on a cluster and RPBE and ωB97M-V on a cluster": {"on_each_member's_sign": {"agree": 2, "disagree": 0}, "on_each_pair's_order": {"agree": 1, "disagree": 0}}, "all methods": {"on_each_member's_sign": {"agree": 2, "disagree": 0}, "on_each_pair's_order": {"agree": 0, "disagree": 1}}, "HSE06-D3(BJ) against r²SCAN+rVV10": {"on_each_member's_sign": {"agree": 2, "disagree": 0}, "on_each_pair's_order": {"agree": 1, "disagree": 0}, "mean_difference": -0.055, "mean_absolute_difference_as_percent_of_the_mean_size": 7.3, "mean_absolute_difference_in_changes_between_members_as_percent_of_their_mean_size": 13.0}, "rev-vdW-DF2 against r²SCAN+rVV10": {"on_each_member's_sign": {"agree": 2, "disagree": 0}, "on_each_pair's_order": {"agree": 1, "disagree": 0}, "mean_difference": -0.105, "mean_absolute_difference_as_percent_of_the_mean_size": 13.9, "mean_absolute_difference_in_changes_between_members_as_percent_of_their_mean_size": 4.3}, "CCSD(T) on a cluster against r²SCAN+rVV10": {"on_each_member's_sign": {"agree": 2, "disagree": 0}, "on_each_pair's_order": {"agree": 1, "disagree": 0}, "mean_difference": 0.095, "mean_absolute_difference_as_percent_of_the_mean_size": 12.6, "mean_absolute_difference_in_changes_between_members_as_percent_of_their_mean_size": 4.3}, "RPBE against r²SCAN+rVV10": {"on_each_member's_sign": {"agree": 2, "disagree": 0}, "on_each_pair's_order": {"agree": 0, "disagree": 1}, "mean_difference": 0.17, "mean_absolute_difference_as_percent_of_the_mean_size": 23.8, "mean_absolute_difference_in_changes_between_members_as_percent_of_their_mean_size": 156.5}, "ωB97M-V on a cluster against r²SCAN+rVV10": {"on_each_member's_sign": {"agree": 2, "disagree": 0}, "on_each_pair's_order": {"agree": 1, "disagree": 0}, "mean_difference": 0.035, "mean_absolute_difference_as_percent_of_the_mean_size": 4.6, "mean_absolute_difference_in_changes_between_members_as_percent_of_their_mean_size": 4.3}}}, {"quantity": "the largest rise on the whole way from the reactants to the products, any desorption included, in eV", "methods_and_checks": ["Plane-wave PAW DFT on slabs in VASP 6.6.1, with no zero-point terms. A learned potential proposed the structures, r²SCAN+rVV10 converged them, and any other method is a single point on those. This sort of step hasn't been checked against measurements. Where 17 of our saddles' energies from the gas were set against experiments, mostly for small molecules on silicon and metals, r²SCAN+rVV10 was off by 0.38 eV on average (70% of their mean size), and too low in 16. On the same structures the error was 0.30 eV (55%) in rev-vdW-DF2, 0.28 eV (51%) in RPBE. These checks, and any counts of repeated searches, are from calculations in our DFT code, another code. On our DFT code's structures for 81 cases, VASP's barriers and energies differed from that code's by a mean 0.016 eV in r²SCAN+rVV10 (1.4% of their mean size), by 0.009 eV or less in HSE06-D3(BJ) and RPBE (under 1%), and by 0.031 eV in rev-vdW-DF2 (3%). In the 38 quickest of 64 cases that were repeated whole, r²SCAN+rVV10's values differed by a median 0.013 eV (1%). But three of those searches ended with another path or site, and had values up to fourfold, or 1.5 eV, apart. RPBE has no dispersion term, so can put a state that dispersion binds, as it does a large adsorbed molecule, far too high. The methods' agreement is therefore also counted without it. A value “on a cluster” is a hybrid's on the slab, corrected to the named method on a cluster that is cut from it, and so isn't independent of that hybrid's."], "members": [{"member": "Al (monomer)", "r²SCAN+rVV10": 1.36, "CCSD(T) on a cluster": 1.39, "HSE06-D3(BJ)": 1.43, "rev-vdW-DF2": 1.22, "RPBE": 0.98, "ωB97M-V on a cluster": 1.35}, {"member": "B", "r²SCAN+rVV10": 0.64, "CCSD(T) on a cluster": 0.74, "HSE06-D3(BJ)": 0.57, "rev-vdW-DF2": 0.53, "RPBE": 1.2, "ωB97M-V on a cluster": 0.68}], "agreement": {"margin": 0.03, "all methods but CCSD(T) on a cluster and RPBE and ωB97M-V on a cluster": {"on_each_member's_sign": {"agree": 2, "disagree": 0}, "on_each_pair's_order": {"agree": 1, "disagree": 0}}, "all methods": {"on_each_member's_sign": {"agree": 2, "disagree": 0}, "on_each_pair's_order": {"agree": 0, "disagree": 1}}, "HSE06-D3(BJ) against r²SCAN+rVV10": {"on_each_member's_sign": {"agree": 2, "disagree": 0}, "on_each_pair's_order": {"agree": 1, "disagree": 0}, "mean_difference": 0.0, "mean_absolute_difference_as_percent_of_the_mean_size": 7.0, "mean_absolute_difference_in_changes_between_members_as_percent_of_their_mean_size": 19.4}, "rev-vdW-DF2 against r²SCAN+rVV10": {"on_each_member's_sign": {"agree": 2, "disagree": 0}, "on_each_pair's_order": {"agree": 1, "disagree": 0}, "mean_difference": -0.125, "mean_absolute_difference_as_percent_of_the_mean_size": 12.5, "mean_absolute_difference_in_changes_between_members_as_percent_of_their_mean_size": 4.2}, "CCSD(T) on a cluster against r²SCAN+rVV10": {"on_each_member's_sign": {"agree": 2, "disagree": 0}, "on_each_pair's_order": {"agree": 1, "disagree": 0}, "mean_difference": 0.065, "mean_absolute_difference_as_percent_of_the_mean_size": 6.5, "mean_absolute_difference_in_changes_between_members_as_percent_of_their_mean_size": 9.7}, "RPBE against r²SCAN+rVV10": {"on_each_member's_sign": {"agree": 2, "disagree": 0}, "on_each_pair's_order": {"agree": 0, "disagree": 1}, "mean_difference": 0.09, "mean_absolute_difference_as_percent_of_the_mean_size": 47.0, "mean_absolute_difference_in_changes_between_members_as_percent_of_their_mean_size": 130.6}, "ωB97M-V on a cluster against r²SCAN+rVV10": {"on_each_member's_sign": {"agree": 2, "disagree": 0}, "on_each_pair's_order": {"agree": 1, "disagree": 0}, "mean_difference": 0.015, "mean_absolute_difference_as_percent_of_the_mean_size": 2.5, "mean_absolute_difference_in_changes_between_members_as_percent_of_their_mean_size": 6.9}}}, {"quantity": "the saddle's energy from the gas, in eV", "methods_and_checks": ["Plane-wave PAW DFT on slabs in VASP 6.6.1, with no zero-point terms. A learned potential proposed the structures, r²SCAN+rVV10 converged them, and any other method is a single point on those. This sort of step hasn't been checked against measurements. Where 17 of our saddles' energies from the gas were set against experiments, mostly for small molecules on silicon and metals, r²SCAN+rVV10 was off by 0.38 eV on average (70% of their mean size), and too low in 16. On the same structures the error was 0.30 eV (55%) in rev-vdW-DF2, 0.28 eV (51%) in RPBE. These checks, and any counts of repeated searches, are from calculations in our DFT code, another code. On our DFT code's structures for 81 cases, VASP's barriers and energies differed from that code's by a mean 0.016 eV in r²SCAN+rVV10 (1.4% of their mean size), by 0.009 eV or less in HSE06-D3(BJ) and RPBE (under 1%), and by 0.031 eV in rev-vdW-DF2 (3%). In the 38 quickest of 64 cases that were repeated whole, r²SCAN+rVV10's values differed by a median 0.013 eV (1%). But three of those searches ended with another path or site, and had values up to fourfold, or 1.5 eV, apart. RPBE has no dispersion term, so can put a state that dispersion binds, as it does a large adsorbed molecule, far too high. The methods' agreement is therefore also counted without it. A value “on a cluster” is a hybrid's on the slab, corrected to the named method on a cluster that is cut from it, and so isn't independent of that hybrid's."], "members": [{"member": "Al (monomer)", "r²SCAN+rVV10": 0.11, "CCSD(T) on a cluster": 0.15, "HSE06-D3(BJ)": -0.08, "rev-vdW-DF2": 0.02, "RPBE": 0.98, "ωB97M-V on a cluster": 0.07}, {"member": "B", "r²SCAN+rVV10": 0.37, "CCSD(T) on a cluster": 0.41, "HSE06-D3(BJ)": 0.21, "rev-vdW-DF2": 0.24, "RPBE": 1.2, "ωB97M-V on a cluster": 0.33}], "agreement": {"margin": 0.03, "all methods but CCSD(T) on a cluster and RPBE and ωB97M-V on a cluster": {"on_each_member's_sign": {"agree": 1, "disagree": 1}, "on_each_pair's_order": {"agree": 1, "disagree": 0}}, "all methods": {"on_each_member's_sign": {"agree": 1, "disagree": 1}, "on_each_pair's_order": {"agree": 1, "disagree": 0}}, "HSE06-D3(BJ) against r²SCAN+rVV10": {"on_each_member's_sign": {"agree": 1, "disagree": 1}, "on_each_pair's_order": {"agree": 1, "disagree": 0}, "mean_difference": -0.175, "mean_absolute_difference_as_percent_of_the_mean_size": 72.9, "mean_absolute_difference_in_changes_between_members_as_percent_of_their_mean_size": 11.5}, "rev-vdW-DF2 against r²SCAN+rVV10": {"on_each_member's_sign": {"agree": 1, "disagree": 0, "too_close_to_tell": 1}, "on_each_pair's_order": {"agree": 1, "disagree": 0}, "mean_difference": -0.11, "mean_absolute_difference_as_percent_of_the_mean_size": 45.8, "mean_absolute_difference_in_changes_between_members_as_percent_of_their_mean_size": 15.4}, "CCSD(T) on a cluster against r²SCAN+rVV10": {"on_each_member's_sign": {"agree": 2, "disagree": 0}, "on_each_pair's_order": {"agree": 1, "disagree": 0}, "mean_difference": 0.04, "mean_absolute_difference_as_percent_of_the_mean_size": 16.7, "mean_absolute_difference_in_changes_between_members_as_percent_of_their_mean_size": 0.0}, "RPBE against r²SCAN+rVV10": {"on_each_member's_sign": {"agree": 2, "disagree": 0}, "on_each_pair's_order": {"agree": 1, "disagree": 0}, "mean_difference": 0.85, "mean_absolute_difference_as_percent_of_the_mean_size": 354.2, "mean_absolute_difference_in_changes_between_members_as_percent_of_their_mean_size": 15.4}, "ωB97M-V on a cluster against r²SCAN+rVV10": {"on_each_member's_sign": {"agree": 2, "disagree": 0}, "on_each_pair's_order": {"agree": 1, "disagree": 0}, "mean_difference": -0.04, "mean_absolute_difference_as_percent_of_the_mean_size": 16.7, "mean_absolute_difference_in_changes_between_members_as_percent_of_their_mean_size": 0.0}}}, {"quantity": "the adsorption energy, in eV", "methods_and_checks": ["Plane-wave PAW DFT on slabs in VASP 6.6.1, with no zero-point terms. A learned potential proposed the structures, r²SCAN+rVV10 converged them, and any other method is a single point on those. This sort of step hasn't been checked against measurements. Where 17 of our saddles' energies from the gas were set against experiments, mostly for small molecules on silicon and metals, r²SCAN+rVV10 was off by 0.38 eV on average (70% of their mean size), and too low in 16. On the same structures the error was 0.30 eV (55%) in rev-vdW-DF2, 0.28 eV (51%) in RPBE. These checks, and any counts of repeated searches, are from calculations in our DFT code, another code. On our DFT code's structures for 81 cases, VASP's barriers and energies differed from that code's by a mean 0.016 eV in r²SCAN+rVV10 (1.4% of their mean size), by 0.009 eV or less in HSE06-D3(BJ) and RPBE (under 1%), and by 0.031 eV in rev-vdW-DF2 (3%). In the 38 quickest of 64 cases that were repeated whole, r²SCAN+rVV10's values differed by a median 0.013 eV (1%). But three of those searches ended with another path or site, and had values up to fourfold, or 1.5 eV, apart. RPBE has no dispersion term, so can put a state that dispersion binds, as it does a large adsorbed molecule, far too high. The methods' agreement is therefore also counted without it. A value “on a cluster” is a hybrid's on the slab, corrected to the named method on a cluster that is cut from it, and so isn't independent of that hybrid's."], "members": [{"member": "Al (monomer)", "r²SCAN+rVV10": -0.75, "CCSD(T) on a cluster": -0.82, "HSE06-D3(BJ)": -0.92, "rev-vdW-DF2": -0.74, "RPBE": 0.13, "ωB97M-V on a cluster": -0.83}, {"member": "B", "r²SCAN+rVV10": -0.27, "CCSD(T) on a cluster": -0.33, "HSE06-D3(BJ)": -0.37, "rev-vdW-DF2": -0.29, "RPBE": 0.21, "ωB97M-V on a cluster": -0.34}], "agreement": {"margin": 0.03, "all methods but CCSD(T) on a cluster and RPBE and ωB97M-V on a cluster": {"on_each_member's_sign": {"agree": 2, "disagree": 0}, "on_each_pair's_order": {"agree": 1, "disagree": 0}}, "all methods": {"on_each_member's_sign": {"agree": 0, "disagree": 2}, "on_each_pair's_order": {"agree": 1, "disagree": 0}}, "HSE06-D3(BJ) against r²SCAN+rVV10": {"on_each_member's_sign": {"agree": 2, "disagree": 0}, "on_each_pair's_order": {"agree": 1, "disagree": 0}, "mean_difference": -0.135, "mean_absolute_difference_as_percent_of_the_mean_size": 26.5, "mean_absolute_difference_in_changes_between_members_as_percent_of_their_mean_size": 14.6}, "rev-vdW-DF2 against r²SCAN+rVV10": {"on_each_member's_sign": {"agree": 2, "disagree": 0}, "on_each_pair's_order": {"agree": 1, "disagree": 0}, "mean_difference": -0.005, "mean_absolute_difference_as_percent_of_the_mean_size": 2.9, "mean_absolute_difference_in_changes_between_members_as_percent_of_their_mean_size": 6.2}, "CCSD(T) on a cluster against r²SCAN+rVV10": {"on_each_member's_sign": {"agree": 2, "disagree": 0}, "on_each_pair's_order": {"agree": 1, "disagree": 0}, "mean_difference": -0.065, "mean_absolute_difference_as_percent_of_the_mean_size": 12.7, "mean_absolute_difference_in_changes_between_members_as_percent_of_their_mean_size": 2.1}, "RPBE against r²SCAN+rVV10": {"on_each_member's_sign": {"agree": 0, "disagree": 2}, "on_each_pair's_order": {"agree": 1, "disagree": 0}, "mean_difference": 0.68, "mean_absolute_difference_as_percent_of_the_mean_size": 133.3, "mean_absolute_difference_in_changes_between_members_as_percent_of_their_mean_size": 83.3}, "ωB97M-V on a cluster against r²SCAN+rVV10": {"on_each_member's_sign": {"agree": 2, "disagree": 0}, "on_each_pair's_order": {"agree": 1, "disagree": 0}, "mean_difference": -0.075, "mean_absolute_difference_as_percent_of_the_mean_size": 14.7, "mean_absolute_difference_in_changes_between_members_as_percent_of_their_mean_size": 2.1}}}, {"quantity": "the reaction energy, in eV", "methods_and_checks": ["Plane-wave PAW DFT on slabs in VASP 6.6.1, with no zero-point terms. A learned potential proposed the structures, r²SCAN+rVV10 converged them, and any other method is a single point on those. This sort of step hasn't been checked against measurements. Where 17 of our saddles' energies from the gas were set against experiments, mostly for small molecules on silicon and metals, r²SCAN+rVV10 was off by 0.38 eV on average (70% of their mean size), and too low in 16. On the same structures the error was 0.30 eV (55%) in rev-vdW-DF2, 0.28 eV (51%) in RPBE. These checks, and any counts of repeated searches, are from calculations in our DFT code, another code. On our DFT code's structures for 81 cases, VASP's barriers and energies differed from that code's by a mean 0.016 eV in r²SCAN+rVV10 (1.4% of their mean size), by 0.009 eV or less in HSE06-D3(BJ) and RPBE (under 1%), and by 0.031 eV in rev-vdW-DF2 (3%). In the 38 quickest of 64 cases that were repeated whole, r²SCAN+rVV10's values differed by a median 0.013 eV (1%). But three of those searches ended with another path or site, and had values up to fourfold, or 1.5 eV, apart. RPBE has no dispersion term, so can put a state that dispersion binds, as it does a large adsorbed molecule, far too high. The methods' agreement is therefore also counted without it. A value “on a cluster” is a hybrid's on the slab, corrected to the named method on a cluster that is cut from it, and so isn't independent of that hybrid's."], "members": [{"member": "Al (monomer)", "r²SCAN+rVV10": 0.61, "CCSD(T) on a cluster": 0.57, "HSE06-D3(BJ)": 0.51, "rev-vdW-DF2": 0.48, "RPBE": 0.61, "ωB97M-V on a cluster": 0.51}, {"member": "B", "r²SCAN+rVV10": -0.22, "CCSD(T) on a cluster": -0.26, "HSE06-D3(BJ)": -0.26, "rev-vdW-DF2": -0.23, "RPBE": -0.14, "ωB97M-V on a cluster": -0.28}], "agreement": {"margin": 0.03, "all methods but CCSD(T) on a cluster and RPBE and ωB97M-V on a cluster": {"on_each_member's_sign": {"agree": 2, "disagree": 0}, "on_each_pair's_order": {"agree": 1, "disagree": 0}}, "all methods": {"on_each_member's_sign": {"agree": 2, "disagree": 0}, "on_each_pair's_order": {"agree": 1, "disagree": 0}}, "HSE06-D3(BJ) against r²SCAN+rVV10": {"on_each_member's_sign": {"agree": 2, "disagree": 0}, "on_each_pair's_order": {"agree": 1, "disagree": 0}, "mean_difference": -0.07, "mean_absolute_difference_as_percent_of_the_mean_size": 16.9, "mean_absolute_difference_in_changes_between_members_as_percent_of_their_mean_size": 7.2}, "rev-vdW-DF2 against r²SCAN+rVV10": {"on_each_member's_sign": {"agree": 2, "disagree": 0}, "on_each_pair's_order": {"agree": 1, "disagree": 0}, "mean_difference": -0.07, "mean_absolute_difference_as_percent_of_the_mean_size": 16.9, "mean_absolute_difference_in_changes_between_members_as_percent_of_their_mean_size": 14.5}, "CCSD(T) on a cluster against r²SCAN+rVV10": {"on_each_member's_sign": {"agree": 2, "disagree": 0}, "on_each_pair's_order": {"agree": 1, "disagree": 0}, "mean_difference": -0.04, "mean_absolute_difference_as_percent_of_the_mean_size": 9.6, "mean_absolute_difference_in_changes_between_members_as_percent_of_their_mean_size": 0.0}, "RPBE against r²SCAN+rVV10": {"on_each_member's_sign": {"agree": 2, "disagree": 0}, "on_each_pair's_order": {"agree": 1, "disagree": 0}, "mean_difference": 0.04, "mean_absolute_difference_as_percent_of_the_mean_size": 9.6, "mean_absolute_difference_in_changes_between_members_as_percent_of_their_mean_size": 9.6}, "ωB97M-V on a cluster against r²SCAN+rVV10": {"on_each_member's_sign": {"agree": 2, "disagree": 0}, "on_each_pair's_order": {"agree": 1, "disagree": 0}, "mean_difference": -0.08, "mean_absolute_difference_as_percent_of_the_mean_size": 19.3, "mean_absolute_difference_in_changes_between_members_as_percent_of_their_mean_size": 4.8}}}]}